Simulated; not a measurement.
{"formula": "ScHfGe4", "space_group": "Amm2", "property": "relaxed structure and formation energy", "method": {"name": "r²SCAN", "program": "dft", "known_error": "On alloys and other crystals with few anions or none in our tests, it missed measured formation enthalpies by 0.05 eV per atom and volumes by 1.5% on average. Its competing phases and elements may have used one too. Put on one zero, their energies agreed within 0.13 meV per atom in nine of ten, but about one magnetic run in fifty ended in another state."}, "notes": ["A learned potential took the relaxation's first steps, and DFT finished it. No distortion of lower symmetry was looked for, except any that an order of spins or orbitals brings, so the crystal may be unstable against one.", "The values with spin–orbit coupling rest on a further run, with no atom moved. All the others leave it out.", "The hull is built from a list of measured and predicted phases of these elements, in the same method. Most of those were relaxed by a learned potential and then loosely by DFT, which in a few left the potential's cell as it was.", "In our tests the cohesive energies of 22 transition metals missed by 0.4 eV per atom on average, and a compound carries its elements' errors in proportion.", "The states at the Fermi level are averaged over about 0.1 eV.", "A label such as Ge1 counts that element's sites, in the structure's order.", "The formation energy is relative to hcp Sc (ferromagnetic in r²SCAN, unlike the real metal; the moments lower that metal by about 40 meV per Sc atom), hcp Hf and diamond Ge.", "Our list of phases has no other structure of this formula, so none was compared.", "The relaxed crystal is itself among the listed phases, one from the Materials Project."], "structure": {"cell": {"a": 3.752, "b": 3.814, "c": 15.151}, "sites": [["Sc", "2a", 0, 0, 0], ["Hf", "2b", 0.5, 0, 0.2111], ["Ge", "2a", 0, 0, 0.3553], ["Ge", "2a", 0, 0, 0.6626], ["Ge", "2b", 0.5, 0, 0.5495], ["Ge", "2b", 0.5, 0, 0.8534]], "relaxed_in": "r²SCAN", "before_relaxation": {"source": "a calculated one from the Materials Project", "space_group": "Amm2", "cell": {"a": 3.751, "b": 3.811, "c": 15.135}, "sites": [["Sc", "2a", 0, 0, 0], ["Hf", "2b", 0.5, 0, 0.2111], ["Ge", "2a", 0, 0, 0.3553], ["Ge", "2a", 0, 0, 0.6631], ["Ge", "2b", 0.5, 0, 0.5497], ["Ge", "2b", 0.5, 0, 0.8534]]}}, "values": {"formation_energy_eV_per_atom": -0.544, "energy_above_hull_meV_per_atom": 0, "cohesive_energy_eV_per_atom": 4.86, "band_gap_eV": 0.0, "states_at_fermi_level_per_eV_per_atom": 0.26, "unenhanced_sommerfeld_coefficient_mJ_per_K2_per_mol_of_atoms": 0.62, "density_g_per_cm3": 7.87, "volume_Å3_per_atom": 18.07, "magnetic_order": "none", "formation_energy_with_spin_orbit_eV_per_atom": -0.543, "band_gap_with_spin_orbit_eV": 0.0, "states_at_fermi_level_with_spin_orbit_per_eV_per_atom": 0.26, "dimensions_of_bonding": 3, "is_polar": true, "nearest_neighbours_Å": {"Ge–Ge": 2.54, "Hf–Ge": 2.77, "Sc–Ge": 2.78}, "neighbours": {"Sc": "10 Ge (4 at 2.78, 4 at 2.91 and 2 at 3.12 Å) and 2 Hf at 3.71 Å", "Hf": "10 Ge (4 at 2.77, 4 at 2.88 and 2 at 3.10 Å) and 2 Sc at 3.71 Å", "Ge1": "4 Ge at 2.68 Å, 2 Hf at 2.88 Å and 2 Sc at 2.91 Å", "Ge2": "2 Ge at 2.54 Å, 4 Hf at 2.77 Å and 2 Sc at 3.12 Å", "Ge3": "2 Ge at 2.54 Å, 4 Sc at 2.78 Å and 2 Hf at 3.10 Å", "Ge4": "4 Ge at 2.68 Å, 2 Hf at 2.88 Å and 2 Sc at 2.91 Å"}, "shortest_distances_of_other_pairs_Å": {"Sc–Sc": 3.75, "Hf–Hf": 3.75}, "lowest_mixture_of_other_formulas": [{"formula": "HfGe2", "space_group": "Cmcm", "share_of_atoms": 0.5, "formation_energy_eV_per_atom": -0.479, "structure_is_from": "the Materials Project"}, {"formula": "ScGe", "space_group": "Cmcm", "share_of_atoms": 0.333, "formation_energy_eV_per_atom": -0.895, "structure_is_from": "the Materials Project"}, {"formula": "Ge", "share_of_atoms": 0.167}], "energy_above_that_mixture_meV_per_atom": -6}, "notes_on_the_results": {"notes": ["No lower state came from starting with parallel or opposed spins."]}, "run_times": {"relaxation_and_ground_state": ["r²SCAN single point, 11 runs: from 10 s (6 atoms, 270 k-points, spin-polarised, light settings) to 44 s (12 atoms, 160 k-points, spin-polarised, light settings) on 4 vCPUs (AMD EPYC), summing to 3.8 min.", "r²SCAN single point, 2 runs (12 atoms, spin-polarised, light settings): 19 s (192 k-points) and 20 s (168 k-points) on 16 vCPUs (AMD EPYC).", "r²SCAN relaxation (6 atoms, 384 k-points, 6 steps): 22 s on 4 vCPUs (AMD EPYC).", "r²SCAN relaxation (6 atoms, 800 k-points, 6 steps): 20 s on 16 vCPUs (AMD EPYC).", "r²SCAN single point with band energies (6 atoms, 448 k-points, bands at 330 k-points): 13 s on 16 vCPUs (AMD EPYC).", "r²SCAN single point with density of states (6 atoms, 160 k-points, 1,280-point k-mesh for the density of states): 22 s on 4 vCPUs (AMD EPYC).", "r²SCAN+SOC single point with density of states (6 atoms, 160 k-points, 1,280-point k-mesh for the density of states): 23 s on 16 vCPUs (AMD EPYC).", "Together these used 43 vCPU-minutes."]}}